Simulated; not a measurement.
{"formula": "Sc6Ge2As3Te", "space_group": "C2/m", "property": "orbital make-up of the electronic states", "method": {"name": "r²SCAN, with Löwdin's projections of the states", "program": "our DFT code", "known_error": "In our tests on 61 crystals, our DFT code and VASP agreed within 0.05 eV on a centre and 1 point on a share nine times in ten, but another choice of orbitals often changes a share by 10 to 60% of itself, and typically moves a centre by 0.1 eV, or by 0.3 for an early metal's d and 0.7 for a metal's p."}, "notes": ["Our DFT code projects the states on free atoms' orbitals, made orthogonal by Löwdin's method, and our own script averages over energy, so counts and shares are approximate.", "A shell's centre is the mean energy of the middle 80% of its filled states, over all its element's atoms, and its marks are the means around their 10% and 90% points. Its count includes its share of the bonds, so a formally empty shell has one too.", "Energies are from the Fermi level, and states are counted down to −17 eV. A shell may have gaps between its marks, so its centre is a mean and needn't be a level. Weight in a distant band can pull a mark far out, and the centre too.", "Densities of states are of both spins, and are converged to about 5%, except beside narrow peaks and in dips. Those at the Fermi level are averaged over about 0.1 eV, so beside a steep edge they take in its tail.", "The rest of the states lies in shells that aren't named, such as most elements' outer s, or in no orbital, as between the atoms. Most metals' empty p shells aren't projected on, so their neighbours' counts and shares take in part of that weight.", "The d shell of Sc is wide enough to take in part of the neighbours' states, so its weight in the filled states and at the Fermi level can be too high.", "These states are calculated without spin–orbit coupling, which would split Te 5p."], "values": {"filled_shells": {"Sc 3d": {"electrons_per_atom": 1.8, "centre_eV": -2.09, "lower_mark_eV": null, "upper_mark_eV": -0.5}, "Ge 4s": {"electrons_per_atom": 1.5, "centre_eV": -7.89, "lower_mark_eV": -8.4, "upper_mark_eV": -6.3}, "Ge 4p": {"electrons_per_atom": 3.3, "centre_eV": -1.43, "lower_mark_eV": -3.6, "upper_mark_eV": -0.4}, "As 4s": {"electrons_per_atom": 1.6, "centre_eV": -10.69, "lower_mark_eV": -11.2, "upper_mark_eV": -9.6}, "As 4p": {"electrons_per_atom": 4.1, "centre_eV": -2.57, "lower_mark_eV": -4.1, "upper_mark_eV": -1.3}, "Te 5s": {"electrons_per_atom": 1.7, "centre_eV": -12.08, "lower_mark_eV": -12.5, "upper_mark_eV": -10.5}, "Te 5p": {"electrons_per_atom": 4.6, "centre_eV": -3.67, "lower_mark_eV": -4.8, "upper_mark_eV": -1.9}}, "states_at_the_fermi_level_per_eV_per_atom": 0.29, "mean_states_per_eV_per_atom_in_ranges_from_the_fermi_level": {"−1.5 to 0 eV": 0.56, "−0.3 to 0 eV": 0.36, "0 to 0.3 eV": 0.24, "0 to 1.5 eV": 0.3}, "shares_at_the_fermi_level_percent": {"Sc 3d": 52, "Ge 4p": 34, "As 4p": 9, "Te 5p": 2, "the rest": 2}, "states_at_the_fermi_level_per_eV_per_atom_of_its_element": {"Sc 3d": 0.3, "Ge 4s": 0.003, "Ge 4p": 0.6, "As 4s": 0.002, "As 4p": 0.11, "Te 5s": 0.001, "Te 5p": 0.087}}, "structure": {"cell": {"a": 17.203, "b": 3.869, "c": 7.986, "beta": 103.88}, "sites": [["Sc", "4i", 0.1675, 0, 0.0881], ["Sc", "4i", 0.1744, 0, 0.5868], ["Sc", "4i", 0.4977, 0, 0.2289], ["Ge", "4i", 0.3328, 0, 0.1654], ["As", "2a", 0, 0, 0], ["As", "4i", 0.3366, 0, 0.666], ["Te", "2c", 0, 0, 0.5]], "relaxed_in": "r²SCAN", "starting_structure": "a calculated one from the Alexandria database"}, "ground_state": {"method": "r²SCAN", "program": "our DFT code", "energy_above_hull_meV_per_atom": 78, "magnetic_order": "none"}, "notes_on_the_results": {"notes": ["Part of Sc 3d lies far down, among the s bands, which pull its lower mark down to −6.7 eV, so that isn't given as a value.", "Within 1.5 eV of the Fermi level the density of states, per eV and atom and averaged over about 0.1 eV, is highest (0.87) at the lower end of that range. Within 1.5 eV of the Fermi level it is lowest (0.18) at +0.35 eV."]}, "run_times": {"this_property": ["Our DFT code, r²SCAN single point with density of states (12 atoms, 500 k-points, 2,601-point k-mesh for the density of states): 83 s on 16 vCPUs (AMD EPYC)."]}}